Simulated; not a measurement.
{"formula": "CrV3Se6", "space_group": "P-1", "property": "orbital make-up of the electronic states", "method": {"name": "r²SCAN, with Löwdin's projections of the states", "program": "our DFT code", "known_error": "In our tests on 61 crystals, our DFT code and VASP agreed within 0.05 eV on a centre and 1 point on a share nine times in ten, but another choice of orbitals often changes a share by 10 to 60% of itself, and typically moves a centre by 0.1 eV, or by 0.3 for an early metal's d and 0.7 for a metal's p."}, "notes": ["Our DFT code projects the states on free atoms' orbitals, made orthogonal by Löwdin's method, and our own script averages over energy, so counts and shares are approximate.", "A shell's centre is the mean energy of the middle 80% of its filled states, over all its element's atoms, and its marks are the means around their 10% and 90% points. Its count includes its share of the bonds, so a formally empty shell has one too.", "Energies are from the Fermi level, and states are counted down to −17 eV. A shell may have gaps between its marks, so its centre is a mean and needn't be a level. Weight in a distant band can pull a mark far out, and the centre too.", "Densities of states are of both spins, and are converged to about 5%, except beside narrow peaks and in dips. Those at the Fermi level are averaged over about 0.1 eV, so beside a steep edge they take in its tail.", "The rest of the states lies in shells that aren't named, such as most elements' outer s, or in no orbital, as between the atoms. Most metals' empty p shells aren't projected on, so their neighbours' counts and shares take in part of that weight.", "These states are calculated without spin–orbit coupling, which would split Se 4p.", "The remaining notes are on the crystal's structure and ground state.", "Without a U, r²SCAN can turn an insulating sulfide or selenide with moments into a metal, as r²SCAN did GaV₄S₈ in our tests, though most such metals had no gap in HSE06 either.", "r²SCAN can give a metal moments that are too large, or that the real one lacks, and can choose the wrong order."], "structure": {"cell": {"a": 6.299, "b": 6.202, "c": 6.96, "alpha": 89.56, "beta": 117.48, "gamma": 118.35}, "sites": [["Cr", "1a", 0, 0, 0], ["V", "1g", 0, 0.5, 0.5], ["V", "2i", 0.3534, 0.1993, 0.5287], ["Se", "2i", 0.1517, 0.9082, 0.7419], ["Se", "2i", 0.1756, 0.7656, 0.2663], ["Se", "2i", 0.5056, 0.5973, 0.7576]], "relaxed_in": "r²SCAN", "starting_structure": "a calculated one from the Alexandria database"}, "values": {"filled_shells": {"Cr 3d": {"electrons_per_atom": 4.8, "centre_eV": -2.65, "lower_mark_eV": -5.0, "upper_mark_eV": -1.0}, "V 3d": {"electrons_per_atom": 3.7, "centre_eV": -1.96, "lower_mark_eV": -4.9, "upper_mark_eV": -0.4}, "Se 4p": {"electrons_per_atom": 4.6, "centre_eV": -3.33, "lower_mark_eV": -5.2, "upper_mark_eV": -1.4}}, "states_at_the_fermi_level_per_eV_per_atom": 0.24, "mean_states_per_eV_per_atom_in_ranges_from_the_fermi_level": {"−1.5 to 0 eV": 0.6, "−0.3 to 0 eV": 0.32, "0 to 0.3 eV": 0.39, "0 to 1.5 eV": 0.47}, "shares_at_the_fermi_level_percent": {"V 3d": 69, "Se 4p": 21, "Cr 3d": 7, "the rest": 3}, "states_at_the_fermi_level_per_eV_per_atom_of_its_element": {"Cr 3d": 0.16, "V 3d": 0.56, "Se 4p": 0.085}}, "ground_state": {"method": "r²SCAN", "program": "our DFT code", "energy_above_hull_meV_per_atom": 53, "magnetic_order": "ferromagnetic"}, "notes_on_the_results": {"notes": ["Within 1.5 eV of the Fermi level the density of states, per eV and atom and averaged over about 0.1 eV, is highest (0.96) at −0.50 eV. Within 1.5 eV of the Fermi level it is lowest (0.21) at −0.05 eV."]}, "run_times": {"this_property": ["Our DFT code, r²SCAN single point with density of states (10 atoms, 294 k-points, 1,859-point k-mesh for the density of states, spin-polarised): 3.0 min on 16 vCPUs (AMD EPYC)."]}}